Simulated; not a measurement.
{"formula": "Lu3RuO7", "space_group": "Amm2", "property": "electric field gradients and quadrupole couplings", "method": {"name": "r²SCAN", "program": "dft", "known_error": "In our tests on 74 crystals, none a known magnet or with a U, 83 quadrupole couplings lay typically 10% from the measured ones, but small ones can be far off, and in four salts with nearly degenerate d orbitals Fe's Mössbauer splittings were mostly 1.6 to 3 times too large."}, "notes": ["The gradients are for atoms at rest. Vzz is the tensor's principal value of largest size. A coupling is the size of eQVzz/h, for the isotope's tabulated quadrupole moment Q (Stone, IAEA, INDC(NDS)-0833, 2021). A site's number counts its element's sites in the structure's order.", "Spin–orbit coupling is left out, which can move the gradients at and beside Lu. In our tests it moved some heavy elements' by next to nothing, and Bi's in Bi₂Se₃ by over half.", "The gradients are those of the magnetic state, whose order, uneven filling of the orbitals or slight distortion can give a site a gradient or an asymmetry that the structure's symmetry forbids. Where it makes a site's atoms differ, the largest is given. An NQR line leaves out the hyperfine field of that order, which would split it.", "The remaining notes are on the crystal's structure and ground state.", "r²SCAN can choose the wrong magnetic order, or give one to a crystal that really has none."], "caution": "Some of these results are doubtful; see the notes after them.", "structure": {"cell": {"a": 7.199, "b": 10.224, "c": 7.316}, "sites": [["Lu", "4c", 0.2469, 0, 0], ["Lu", "4d", 0, 0.2225, 0.3291], ["Lu", "4e", 0.5, 0.2314, 0.752], ["Ru", "4c", 0.2514, 0, 0.5438], ["O", "2a", 0, 0, 0.4568], ["O", "2b", 0.5, 0, 0.6416], ["O", "4d", 0, 0.1356, 0.0605], ["O", "4e", 0.5, 0.1334, 0.0199], ["O", "8f", 0.2132, 0.1288, 0.7417], ["O", "8f", 0.2904, 0.1333, 0.3675]], "relaxed_in": "r²SCAN", "starting_structure": "a guess, made by putting other elements into another crystal's structure, and relaxing or resizing it with learned potentials"}, "values": {"sites": {"Lu1": {"Vzz_1e21_V_per_m2": 28.5, "asymmetry": 0.52, "isotope": "175Lu", "quadrupole_coupling_size_MHz": 2401, "highest_NQR_line_MHz": 500}, "Lu2": {"Vzz_1e21_V_per_m2": 21.9, "asymmetry": 0.7, "isotope": "175Lu", "quadrupole_coupling_size_MHz": 1845, "highest_NQR_line_MHz": 375}, "Lu3": {"Vzz_1e21_V_per_m2": -20.8, "asymmetry": 0.99, "isotope": "175Lu", "quadrupole_coupling_size_MHz": 1759, "highest_NQR_line_MHz": 338}, "Ru": {"Vzz_1e21_V_per_m2": 6.0, "asymmetry": 0.27, "isotope": "101Ru", "quadrupole_coupling_size_MHz": 66.7, "highest_NQR_line_MHz": 19.7}, "O1": {"Vzz_1e21_V_per_m2": 6.8, "asymmetry": 0.11, "Vzz_axis": "along a", "isotope": "17O", "quadrupole_coupling_size_MHz": 4.21, "highest_NQR_line_MHz": 1.26}, "O2": {"Vzz_1e21_V_per_m2": 7.32, "asymmetry": 0.12, "Vzz_axis": "along a", "isotope": "17O", "quadrupole_coupling_size_MHz": 4.53, "highest_NQR_line_MHz": 1.36}, "O3": {"Vzz_1e21_V_per_m2": -1.41, "asymmetry": 0.78, "Vzz_axis": "at 32° to its shortest bond (to Lu)", "isotope": "17O", "quadrupole_coupling_size_MHz": 0.874, "highest_NQR_line_MHz": 0.24}, "O4": {"Vzz_1e21_V_per_m2": 1.28, "asymmetry": 0.37, "Vzz_axis": "along a", "isotope": "17O", "quadrupole_coupling_size_MHz": 0.792, "highest_NQR_line_MHz": 0.232}, "O5": {"Vzz_1e21_V_per_m2": 5.05, "asymmetry": 0.16, "Vzz_axis": "towards a neighbouring Ru", "isotope": "17O", "quadrupole_coupling_size_MHz": 3.13, "highest_NQR_line_MHz": 0.933}, "O6": {"Vzz_1e21_V_per_m2": 5.49, "asymmetry": 0.3, "Vzz_axis": "towards a neighbouring Ru", "isotope": "17O", "quadrupole_coupling_size_MHz": 3.4, "highest_NQR_line_MHz": 1.0}}}, "ground_state": {"method": "r²SCAN", "program": "dft", "energy_above_hull_meV_per_atom": 0, "magnetic_order": "antiferromagnetic"}, "notes_on_the_results": {"notes": ["By Löwdin's projections, O1's p orbital along the axis of Vzz holds 1.52 electrons, and the two across it 1.70 each on average; O2's p orbital along the axis of Vzz holds 1.51 electrons, and the two across it 1.71 each on average; O6's p orbital along the axis of Vzz holds 1.54 electrons, and the two across it 1.69 each on average. These counts move charge from anions to cations, so they compare only between sites with like neighbours, and to about 0.03 electron. In our tests an imbalance of under 0.2 electron followed the gradient poorly.", "Where the asymmetry is near 1, Vzz's sign and axis say little.", "The remaining notes are on the crystal's structure and ground state.", "The crystal's relaxation began in space group Cmcm with 22 atoms in the primitive cell, and didn't keep that symmetry.", "The pattern of the opposed spins is in doubt, since the order that was lowest in rougher runs seems to lack a change of structure by which the ground state gained.", "Without a U, the gap in r²SCAN of a compound with moments on an open d shell can be several times too narrow.", "The ground state leaves out spin–orbit coupling, which is strong on Ru, and can change or remove the moments, and with them the order and any gap."]}, "run_times": {"this_property": ["r²SCAN single point with electric field gradients (44 atoms, 108 k-points, spin-polarised): 3.3 min on 16 vCPUs (AMD EPYC).", "r²SCAN single point (44 atoms, 108 k-points, spin-polarised): 3.7 min on 16 vCPUs (AMD EPYC).", "Together these used 1.9 vCPU-hours."]}}